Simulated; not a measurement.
{"property": "binding of a point defect to a dislocation", "host": "AlSb", "host_structure": "zinc-blende", "dislocation": "90° Shockley partial", "burgers_vector": "1/6⟨112⟩, 2.52 Å long", "line": "⟨110⟩", "glide_plane": "{111}", "core": "Sb core", "form": "glide set, with the double-period reconstruction", "defect": "Ge in place of Sb", "series": ["Substitutes for Sb, and its vacancy, at the 90° Shockley partial (Sb core; double period) in AlSb, by defect", "Ge in place of Sb at the dislocations of AlSb, by dislocation"], "definition": "The defect's energy in the perfect crystal less that at its best place found at the core, each over the same cell without it, so that a positive value means attraction. The defect is defined by the atoms added and removed, and may take any shape. The main value has the Fermi level 40% of the way up each method's own gap, which is about as near to the middle as the clean cores stay neutral in both r²SCAN and HSE06, and on each side the charge that HSE06 makes stable there, among those found. The cores' own bands keep their filling.", "cell": "A periodic cell of 576 atoms, 17.5 Å long along the line, has two straight dislocations of opposite sign, joined by a ribbon of intrinsic stacking fault. Each lies 21 Å from the nearest other, and the cell was strained to cancel its mean stress, except along the line. The two cores are chemically unlike, and can carry opposite charges, which shifts each one's electrostatic potential. One dislocation takes the defect.", "method": "Plane-wave PAW DFT in our DFT code, at 0 K, with no vibrations or spin–orbit coupling. Every run has a cutoff of 330 eV (the middle of its fade, and below the program's default for many elements), with our DFT code's larger frozen core for Sb, and Gaussian smearing of 0.01 eV. r²SCAN relaxed the structures, at its own lattice. The values in HSE06 and a dielectric-dependent r²SCAN hybrid (9.7% exact exchange, which is 1/ε∞ in r²SCAN) are single points on those. Each supercell's energy follows our DFT code's search for lower electronic states, magnetic ones included. The reference is a perfect supercell of 576 atoms with the same length along the line. Forces are under 0.02 eV/Å, at the k-point (¼, ¼, ¼). Charged cells have Kumagai and Oba's correction, with r²SCAN's static permittivity (a mean of 11.6), and the two cells are aligned by the potential at the atoms farthest from the cores. A charge counts only where our own test finds its carriers bound to the defect, and not spread through the cell or along a core. A carrier that only a hybrid's own relaxation would trap is missed.", "search": "At the core the learned potential PET-MAD made 64 relaxations, from unlike sites and from random leaps. At each charge of the main search another learned potential relaxed 44 starts. DFT relaxed 18 structures: the lowest of those and some sites picked for their strain or bonding, and at other charges its own lowest and some with a bond opened. The perfect crystal was searched likewise, with 3 in DFT.", "known_errors": "This kind of calculation missed its small check against measurements. In Si, r²SCAN binds neutral O 44% and neutral B 90% more strongly than measured, and neutral Au 53% more weakly, though measurements average over sites. A weaker check of sites, mostly against images of nitride alloys, passed with 9 of 10: in eight cases in GaN, AlN and diamond (four from one experiment) r²SCAN puts the solute on the observed side of the core, as its size alone would, and in GaN it picks the dislocation that gathers more Al, but not the one that gathers more Mg. Binding energies in other hosts, and the charge levels, are unchecked. In 15 repeats, a cell with 1.8 times the atoms changed r²SCAN's binding by 0.025 eV (3%) on average, and by up to 0.08 eV (20%) for a charged dopant in GaAs. In 5, a longer line changed it by 0.016 eV (1%) on average. In 29 random cases, two searches from different seeds, one twice as wide and neither with exchanges of atoms, gave main values within 0.05 eV in 25. For a vacancy and an interstitial in SiC they differed by 0.6 and 0.7 eV (19 and 66%). In 6 cases the energy at some charge differed by over 0.1 eV, so the other charges and the levels are less sure. On 67 bindings in 14 semiconductors, r²SCAN in VASP differed by 0.024 eV (2%) on average, and at most by 0.18 eV (43%), for Cu in InP. That leaves out five in which VASP ended in another spin state, and those in which it gave no value. In 58 tests of r²SCAN, PBEsol and RPBE on small cells, these settings gave forces within 0.5% of those at 600 eV with the default cores.", "doubts": ["A charged defect's binding here includes the electrostatic potential of a charged line, which depends on the distance to the other core, and in a real crystal on its screening."], "charge": {"at_the_core": -1, "in_the_perfect_crystal": -1}, "binding_energy_eV": {"r²SCAN": 0.6, "HSE06": 0.64, "dielectric-dependent r²SCAN hybrid": 0.64}, "agreement": "All find attraction. They span 0.04 eV, or 6% of their mean size.", "by_charge": {"+1": {"r²SCAN at the core": "leaves holes in a band", "r²SCAN in the perfect crystal": "leaves holes in a band"}, "0": {"r²SCAN at the core": "leaves holes in a band", "r²SCAN in the perfect crystal": "leaves holes in a band"}, "−1": {"r²SCAN at the core": "3 Al + 1 Sb at 2.46–2.76 Å, 0.0 μB", "r²SCAN in the perfect crystal": "4 Al at 2.47 Å, 0.0 μB", "binding_eV": {"r²SCAN": 0.6, "HSE06": 0.64}}, "−2": {"r²SCAN at the core": "3 Al + 1 Sb at 2.45–2.78 Å, 1.0 μB, but not stable while the clean core is neutral, so the core itself may hold these carriers", "r²SCAN in the perfect crystal": "not calculated"}, "−3": {"r²SCAN at the core": "3 Al + 1 Sb at 2.44–2.80 Å, 0.0 μB, but not stable while the clean core is neutral, so the core itself may hold these carriers", "r²SCAN in the perfect crystal": "not calculated"}}, "charge_levels": {"about": "Transitions between the charges that count, in eV above the perfect crystal's valence edge, so with no shallow, hydrogen-like ones. HSE06 has only the charges that r²SCAN makes stable, or nearly so, in or near its gap, at the core or in the crystal. The core's are given only within the window in which the clean core stays neutral, as judged by the clean array's bands and by opening a bond to trap two carriers. Here it's narrowed by a deeper trap, which separate runs found by relaxing a guest's charged form without the guest.", "r²SCAN": {"crystal's_gap": 1.52, "in_the_perfect_crystal": "none found", "window": [0.31, 0.63], "at_the_core": "none found", "binding_eV_with_the_Fermi_level_at_the_window's_ends": [0.6, 0.6]}, "HSE06": {"crystal's_gap": 1.79, "in_the_perfect_crystal": "none found", "window": [0.31, 0.85], "at_the_core": "none found", "binding_eV_with_the_Fermi_level_at_the_window's_ends": [0.64, 0.64]}}, "by_place": {"about": "r²SCAN's binding at each unlike place that it relaxed, with the charge −1 there and in the perfect crystal.", "columns": ["x from the core's middle (Å)", "y", "the clean site's volume (% over the crystal's)", "nearest atoms", "binding (eV)"], "rows": [[0.9, -0.7, 4.7, "3 Al + 1 Sb at 2.46–2.76 Å", 0.6], [-0.3, -0.7, 5.4, "3 Al + 1 Sb at 2.46–2.77 Å", 0.6], [-3.1, -0.7, 7.9, "3 Al + 1 Sb at 2.46–2.75 Å", 0.51], [-2.3, -4.3, -5.6, "4 Al at 2.42–2.45 Å", 0.34], [-9.9, 10.2, 0.1, "4 Al at 2.47 Å", 0.01, "between the dislocations"]]}, "structures_in_r²SCAN": {"about": "Of the main states. Atoms are given in Å from the guest, with z along the line, and at the core y normal to {111}. The crystal's nearest neighbours are 2.68 Å apart. A Löwdin charge depends on its basis, and suits only a comparison of the two places.", "clean_core": {"period_ang": 8.74, "in_8.74_ang_of_line": {"rings_of_3_4_5_or_7_atoms": {"5": 4, "7": 8}, "atoms_without_their_four_usual_neighbours": {"Sb bonded to 3 Al and 1 Sb": 4}}, "shortest_and_longest_bonds_ang": {"Al–Sb": [2.61, 2.79], "Sb–Sb": [2.9, 2.9]}, "least_and_greatest_bond_angle_deg": [95, 133]}, "at_the_core": {"ang_from_the_core's_middle": 1.1, "side": "the extra half-plane's (compressed)", "clean_site's_Voronoi_volume_percent_over_the_crystal's": 4.7, "clean_site's_neighbours": {"Al": 3, "Sb": 1}, "electron's_potential_energy_at_the_clean_site_over_the_far_atoms'_eV": -0.8, "nearest_atoms": "3 Al + 1 Sb at 2.46–2.76 Å", "ang_off_its_site": 0.03, "host_atoms_that_moved_over_0.3_bonds": 0, "Lowdin_charge_e": -0.28, "moment_added_to_the_cell_muB": 0.0, "charge_correction_eV": 0.05, "atoms": ["Ge 0.00 0.00 0.00", "Al -1.33 1.05 1.79", "Al -0.48 -2.42 -0.49", "Al 0.21 1.11 -2.26", "Sb 2.50 0.03 1.17", "Sb 0.56 -3.52 1.68", "Sb 2.64 0.17 -2.99", "Sb -0.68 3.69 1.58", "Sb -3.85 0.18 1.40", "Al 3.88 1.10 -0.83", "Al 3.01 -2.57 1.46", "Sb -1.19 0.02 -4.28", "Sb 0.57 -3.50 -2.71", "Sb -1.20 0.01 4.36", "Sb -2.98 -3.37 -0.70", "Sb -0.49 3.72 -2.75", "Al -0.70 -2.62 3.87"]}, "in_the_perfect_crystal": {"nearest_atoms": "4 Al at 2.47 Å", "ang_off_its_site": 0.0, "host_atoms_that_moved_over_0.3_bonds": 0, "Lowdin_charge_e": -0.46, "moment_added_to_the_cell_muB": 0.0, "charge_correction_eV": 0.05, "atoms": ["Ge 0.00 0.00 0.00", "Al 2.33 0.82 0.00", "Al 0.00 -2.47 0.00", "Al -1.17 0.82 2.02", "Al -1.16 0.82 -2.02", "Sb 1.24 -3.54 2.15", "Sb 3.75 0.01 2.15", "Sb 1.24 -3.54 -2.15", "Sb -1.26 3.52 2.17", "Sb 2.51 3.52 0.00", "Sb -2.49 -3.54 0.00", "Sb 3.75 0.01 -2.15", "Sb -3.74 0.01 -2.18", "Sb -1.26 3.52 -2.18", "Sb -3.74 0.01 2.18", "Sb -0.02 0.01 4.33", "Sb -0.01 0.01 -4.33"]}}, "run_times": ["r²SCAN relaxation of the host alone in the dipole's cell, with a search for lower electronic states, in our DFT code (576 atoms): 659 s on 32 vCPUs (AMD EPYC).", "a search of a defect's sites and shapes, with the learned potential PET-MAD, 2 runs (576 atoms): 115 to 249 s each on 16 vCPUs (AMD EPYC 9755, Intel Xeon).", "r²SCAN relaxation of the defect in the dipole's cell, with a search for lower electronic states, in our DFT code, 18 runs (576 atoms): 37 to 107 s each on one H100.", "relaxations with a learned potential, and not DFT, 8 runs (576 atoms): 4 to 7 s each on one shared H100.", "r²SCAN relaxation of the host after the guest has left, in the dipole's cell, with a search for lower electronic states, in our DFT code, 2 runs (576 atoms): 37 to 52 s each on one H100.", "HSE06 single point of the defect in the dipole's cell, with a search for lower electronic states, in our DFT code, 4 runs (576 atoms): 63 to 72 s each on one H100.", "HSE06 single point of the host alone in the dipole's cell, with a search for lower electronic states, in our DFT code (576 atoms): 63 s on one H100.", "r²SCAN relaxation of carriers that the clean core traps, in the dipole's cell, with a search for lower electronic states, in our DFT code, 2 runs (576 atoms): 58 to 95 s each on one H100.", "HSE06 single point of carriers that the clean core traps, in the dipole's cell, with a search for lower electronic states, in our DFT code (576 atoms): 68 s on one H100.", "dielectric-dependent r²SCAN hybrid single point of the defect in the dipole's cell, with a search for lower electronic states, in our DFT code (576 atoms): 120 s on one H100.", "dielectric-dependent r²SCAN hybrid single point of the host alone in the dipole's cell, with a search for lower electronic states, in our DFT code (576 atoms): 90 s on one H100.", "r²SCAN relaxation of the host alone in the perfect supercell, with a search for lower electronic states, in our DFT code (576 atoms): 31 s on one H100.", "r²SCAN relaxation of the defect in the perfect supercell, with a search for lower electronic states, in our DFT code, 3 runs (576 atoms): 38 to 68 s each on one H100.", "HSE06 single point of the defect in the perfect supercell, with a search for lower electronic states, in our DFT code (576 atoms): 65 s on one H100.", "HSE06 single point of the host alone in the perfect supercell, with a search for lower electronic states, in our DFT code (576 atoms): 67 s on one H100.", "dielectric-dependent r²SCAN hybrid single point of the defect in the perfect supercell, with a search for lower electronic states, in our DFT code (576 atoms): 94 s on one H100.", "dielectric-dependent r²SCAN hybrid single point of the host alone in the perfect supercell, with a search for lower electronic states, in our DFT code (576 atoms): 93 s on one H100."]}